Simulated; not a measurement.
{"formula": "CaPtF5", "space_group": "C2/c", "property": "dielectric response", "method": {"name": "r²SCAN finite displacements for the vibrations and the Born charges, by forces and Berry phases, and HSE06 perturbation theory for the electronic permittivity, at 0 K, in its magnetic order", "program": "dft", "known_error": "In our tests of this method on magnetic insulators in which HSE06 gave a value, most of them with a U, the electronic permittivity was typically 5% from the measured one (12 crystals, whose mean errors reached 10%), and the static one typically 7% (15, many measured at room temperature, whose mean errors reached 21%), but no tested crystal had a moment on a 4d or 5d metal."}, "notes": ["Perturbation theory here doesn't take r²SCAN with spin, so the electronic permittivity is HSE06's, on the same structure.", "The indices and the reflectance, at normal incidence, hold well below the gap and above the vibrations, and the polarisability is by Clausius and Mossotti's relation. A single permittivity is a mean over directions, and the single index and the reflectance follow from the mean electronic permittivity. The principal indices are listed lowest first, and the birefringence is their spread.", "Tensors have x along a and y in the plane of a and b, and a Born tensor is that of the atom at its site's listed position, with a row for each direction of the field. An element's sites are numbered in the structure's order.", "The listed frequencies are harmonic, at Γ and transverse, with each degenerate set given once. Stability away from Γ wasn't calculated.", "The values leave out spin–orbit coupling.", "The remaining notes are on the crystal's structure and ground state.", "With spin–orbit coupling a gap in r²SCAN is usually too narrow, so it needn't be nearer the real one than the gap without.", "The magnetic orders were compared without spin–orbit coupling, which is strong on Pt, and can change which is lowest.", "r²SCAN can choose the wrong magnetic order, or give one to a crystal that really has none."], "caution": "Some of these results are doubtful; see the notes after them.", "values": {"static_permittivity": 5.93, "electronic_permittivity": 2.72, "ionic_permittivity": 3.22, "refractive_index": 1.65, "principal_refractive_indices": [1.523, 1.533, 1.864], "birefringence": 0.341, "reflectance_below_the_gap": 0.06, "electronic_polarisability_Å3_per_formula_unit": 9.68, "static_permittivity_tensor": [[5.08, 0, -1.55], [0, 5.31, 0], [-1.55, 0, 7.41]], "electronic_permittivity_tensor": [[2.56, 0, -0.47], [0, 2.35, 0], [-0.47, 0, 3.24]], "born_charges_e": [{"site": "Ca", "mean": 2.63, "tensor": [[2.77, 0, 0.23], [0, 2.71, 0], [0.24, 0, 2.41]]}, {"site": "Pt", "mean": 2.88, "tensor": [[2.87, -0.34, 0], [-0.12, 2.9, 0.19], [-0.01, 0.61, 2.89]]}, {"site": "F1", "mean": -1.31, "tensor": [[-0.83, 0, 0.85], [0, -1.0, 0], [0.85, 0, -2.09]]}, {"site": "F2", "mean": -1.05, "tensor": [[-0.52, -0.12, 0.18], [-0.13, -1.85, 0.23], [0.18, 0.2, -0.78]]}, {"site": "F3", "mean": -1.05, "tensor": [[-1.88, -0.09, -0.71], [-0.05, -0.46, -0.01], [-0.72, -0.02, -0.82]]}], "infrared_active_frequencies_cm-1": [66, 104, 125, 126, 156, 166, 205, 209, 217, 219, 241, 246, 265, 270, 272, 307, 404, 493, 494, 558, 586], "permittivity_that_each_adds": [0.05, 0.04, 0.03, 0.84, 0.16, 0.04, 0.01, 0.05, 0.02, 0.04, 0.08, 0.0, 0.32, 0.4, 0.21, 0.06, 0.32, 0.22, 0.0, 0.31, 0.0], "other_optical_frequencies_cm-1": [17, 39, 49, 91, 128, 145, 152, 169, 186, 196, 230, 253, 300, 300, 506, 509, 589, 607], "highest_polar_longitudinal_frequency_cm-1": 668}, "structure": {"cell": {"a": 9.304, "b": 6.436, "c": 8.348, "beta": 116.82}, "sites": [["Ca", "4e", 0, 0.4642, 0.25], ["Pt", "4a", 0, 0, 0], ["F", "4e", 0, 0.1101, 0.25], ["F", "8f", 0.0039, 0.3063, 0.971], ["F", "8f", 0.2362, 0.0074, 0.62]], "relaxed_in": "r²SCAN", "starting_structure": "a guess, made by putting other elements into another crystal's structure, and relaxing or resizing it with learned potentials"}, "ground_state": {"method": "r²SCAN", "program": "dft", "energy_above_hull_meV_per_atom": 106, "magnetic_order": "antiferromagnetic"}, "notes_on_the_results": {"notes": ["Of the 3.22 that the ions add to the mean permittivity, 0.84 comes from the vibration at 126 cm⁻¹ (kinetic energy 79% Ca, 11% Pt and 10% F), 0.40 from that at 270 cm⁻¹ (53% Ca and 43% F) and 0.32 from that at 404 cm⁻¹ (93% F). The polar vibrations' mean frequency, weighted by what each adds and taken over inverse squares, is 192 cm⁻¹. That leaves out those under 125 cm⁻¹, which together add only 0.10.", "The lowest optical vibration's kinetic energy is 100% F, and the highest one's 100% F.", "The lowest frequency is too near zero to tell whether the crystal would distort, since for such a vibration a real one under 20 cm⁻¹ can't be told from an imaginary one.", "Where the gap without exact exchange is narrow or closed, as it is here, HSE06's electronic permittivity can be far off.", "Whether it has a gap depends on its magnetic state, since it is a metal in at least one other that was tried.", "The structure's symmetry forbids piezoelectricity.", "For comparison, the crystal was relaxed again and calculated wholly in PBEsol, with a U of 2.5 eV on Pt. Its volume there is 0.7% smaller. Its gap on the k-mesh is then 1.53 eV. That gives a mean electronic permittivity of 3.80 and a static one of 7.42, with the lowest vibration at 27 cm⁻¹. That relaxation, and any run in PBEsol with phonons or Berry phases, count in this record's times, but not in its values.", "The remaining notes are on the crystal's structure and ground state.", "Without a U, the gap in r²SCAN of a compound with moments on an open d shell can be several times too narrow."]}, "run_times": {"this_property": ["r²SCAN finite-difference Γ-point phonons with their ground state (14 atoms, 96 k-points, spin-polarised): 7.2 min on 16 vCPUs (Intel Xeon).", "r²SCAN single point with Berry-phase polarisation, 22 runs (14 atoms, 7×7×7 k-mesh, spin-polarised): 25 to 77 s each on 16 vCPUs, summing to 19 min.", "HSE06 single point (14 atoms, 45 k-points, spin-polarised): 37 s on 16 vCPUs (Intel Xeon).", "HSE06 DFPT permittivity and Born charges with their ground state (14 atoms, 45 k-points, further k-points of its own for the field's response, spin-polarised): 6.9 min on 32 vCPUs (AMD EPYC).", "PBEsol+U single point, 4 runs (14 atoms, spin-polarised): from 12 s (30 k-points, light settings) to 19 s (48 k-points) on 4 vCPUs (Intel Xeon), summing to 61 s.", "PBEsol+U single point (14 atoms, 189 k-points, spin-polarised): 17 s on 16 vCPUs (Intel Xeon).", "PBEsol+U search for the lowest filling of the orbitals, 2 runs (14 atoms, 15 k-points, spin-polarised, light settings): 7 to 9 s each on 4 vCPUs (Intel Xeon).", "PBEsol+U relaxation (14 atoms, 48 k-points, spin-polarised, 5 steps): 10 s on 16 vCPUs (Intel Xeon).", "PBEsol+U single point with band energies, 3 runs (14 atoms, 189 k-points, spin-polarised): from 14 s (bands at 90 k-points) to 63 s (bands at 178 k-points) on 16 vCPUs (Intel Xeon), summing to 96 s.", "PBEsol+U DFPT Γ-point phonons, permittivity and Born charges with their ground state (14 atoms, 75 k-points, further k-points of its own for the field's response, spin-polarised): 2.7 min on 16 vCPUs (Intel Xeon).", "Together these used 12 vCPU-hours."]}}